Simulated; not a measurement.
{"formula": "As2Se3", "space_group": "C2/m", "property": "point defect", "of": {"defect": "Br on Se's site", "site": ["Se", "4i", 0.4665, 0, 0.7111]}, "method": {"name": "r²SCAN+rVV10 supercell at one k-point, searched from several starting structures in PBEsol, corrected for its size, and set against HSE06's band edges, with the energies of the states that are stable or nearly so from a larger supercell of 100 atoms", "program": "VASP 6.6.1, with our DFT code for the band edges and the permittivity, and pydefect 0.10.1 for the correction", "known_error": "Twenty donors' levels were 0.15 eV from measured ones on average, but the seven deeper than 0.1 eV were 0.4 off and the worst 1.4; formation energies were 0.5 eV off for Schottky and Frenkel pairs, nearly all in halides, and a like calculation of neutral oxygen vacancies was 0.8 eV off; those tests had no larger supercell."}, "notes": ["Br₂ is taken as no richer than at 1000 K and 1 bar, and all else is at 0 K.", "Only the nearest neighbours are listed, so longer bonds may be left out. An element's sites are numbered in the order in which the structure lists them.", "The remaining notes are on the crystal's structure and ground state.", "The measured crystal that matches it was made under high pressure, and may be only metastable at normal pressure.", "A real form can lie above another if it is made at high pressure or temperature. DFT can also misrank two forms, as r²SCAN puts rutile above anatase, and hcp Co above bcc."], "caution": "The crystal's structure or ground state is in some doubt; see the notes after the results.", "structure": {"cell": {"a": 13.679, "b": 3.734, "c": 9.503, "beta": 94.74}, "sites": [["As", "4i", 0.1154, 0, 0.4328], ["As", "4i", 0.2955, 0, 0.8623], ["Se", "4i", 0.1309, 0, 0.9661], ["Se", "4i", 0.2728, 0, 0.3346], ["Se", "4i", 0.4665, 0, 0.7111]], "relaxed_in": "r²SCAN+rVV10", "starting_structure": "a measured one from the Crystallography Open Database"}, "values": {"host_band_gap_eV": 1.06, "stable_charges": [1, -1], "transition_levels": [{"charges": "+1/-1", "above_valence_band_eV": 0.79, "below_conduction_band_eV": 0.27}], "formation_energy_with_fermi_level_at_valence_band_top_eV": {"+1": 0.2, "-1": 1.78}, "formation_energy_with_fermi_level_in_mid_gap_eV": 0.72, "growth_for_these_energies": {"favours_the_defect": "most", "chemical_potentials_from_elements_at_0_K_eV": {"Br": -1.08, "Se": -0.18}, "in_equilibrium_with": ["Br₂ gas at 1000 K and 1 bar", "solid As₄Se₄ from the Materials Project"]}}, "ground_state": {"method": "r²SCAN+rVV10", "program": "our DFT code", "energy_above_hull_meV_per_atom": 14, "magnetic_order": "none"}, "notes_on_the_results": {"notes": ["Charges from +1 to −1 were calculated, in a supercell of 50 atoms whose images lie 9.5 Å apart. There, at one mean-value k-point, away from Γ, VASP relaxed 27 defect structures with PBEsol, and then, with r²SCAN+rVV10, the best at each charge that the defect held. A relaxation stops, often at its first step in the second functional, once it is predicted to gain under 4 meV more in the first or 8 meV in the second, and that gain is counted. One that runs out of steps may have up to 50 meV left. The size correction (after Kumagai and Oba) uses a static permittivity of 13 to 99 by axis. Each of three sites of Se had its own search through the charges. The numbers here are for the site Se3, on which the defect costs least in r²SCAN+rVV10, to within 0.05 eV, at a charge of −1.", "Aligned by the mean electrostatic potential, HSE06's valence-band top lies 0.13 eV below r²SCAN+rVV10's, and its conduction-band bottom 0.18 eV above r²SCAN+rVV10's, whose gap is 0.75 eV with the supercell's settings. Unless it is said below, a deep level stays put while those edges move, so its depth changes by that edge's shift.", "With r²SCAN+rVV10, VASP also relaxed the states that are stable or nearly so in a larger supercell, of 100 atoms whose images lie 13.7 Å apart, and corrected them likewise. That changed their energies by +0.04 eV at +1 and +0.16 eV at −1. The results include those changes, while the structures and any other state's energy are the first cell's. Counting from the valence-band top, the first cell alone gave (+1/−1) at 0.73 eV.", "The level (+1/−1) takes more than one electron at once (negative U), and there the charge 0 lies 0.26 eV higher by a hydrogen-like estimate.", "At a charge of +1, it has 3 As at 2.73 to 3.11 Å, where Se had 3 As at 2.52 to 2.84 Å. At a charge of −1, it has 2 As at 2.60 to 3.05 Å, where Se had 3 As at 2.52 to 2.84 Å, and lies 0.4 Å off the site, and 2 As atoms have moved 0.6 to 0.7 Å off their sites.", "The levels on the other sites are only for information, and are from r²SCAN+rVV10's energies in the first supercell, counted from HSE06's valence-band top. On Se1 it costs as much in mid-gap, and has (+1/−1) at 0.82 eV. On Se2 it costs 0.22 eV more in mid-gap, and has (+1/−1) at 0.61 eV.", "The remaining notes are on the crystal's structure and ground state.", "The crystal lies 14 meV per atom above another structure of this formula, a measured one (COD 9011471) in space group P2_1/c, whose strongest bonds, judged by their lengths, form layers.", "At its size, the gap in r²SCAN+rVV10 is typically 20 to 40% too narrow, by our tests, and can be under half the real one."]}, "run_times": {"this_property": ["Our DFT code, r²SCAN single point, 2 runs (10 atoms): 6 s (40 k-points) and 14 s (160 k-points) on 4 vCPUs (AMD EPYC).", "Our DFT code, r²SCAN single point with band energies, 2 runs (10 atoms, 108 k-points): 7 s (bands at 67 k-points) and 11 s (bands at 157 k-points) on 16 vCPUs (AMD EPYC).", "Our DFT code, r²SCAN single point with band energies, 5 runs (10 atoms): from 9 s (108 k-points, bands at 10 k-points) to 18 s (108 k-points, bands at 55 k-points) on 4 vCPUs (AMD EPYC), summing to 65 s.", "Our DFT code, HSE06 single point with band energies (10 atoms, 81 k-points, bands at 13 k-points): 4.7 min on 16 vCPUs (AMD EPYC).", "Our DFT code, r²SCAN DFPT Γ-point phonons, permittivity and Born charges with their ground state (10 atoms, 108 k-points, 450-point k-mesh for the density and further k-points of its own for the field's response): 3.0 min on 16 vCPUs (AMD EPYC).", "pydefect, finite-size charge corrections, 26 runs: 2 to 3 s each on 4 vCPUs, summing to 77 s.", "Its runs, timed or not, include those on the perfect crystal, and any on an element, but not those behind its hull of competing phases."]}}